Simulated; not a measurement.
{"material": "amorphous SiO₂/largely crystalline HfO₂ with an oxide layer of 75% Th and 25% Al", "family": "dipole layers between amorphous silica and largely crystalline hafnia", "design": {"dopant": "Th", "codopant": "Al", "share": 25}, "added_cations_1e14_per_cm2": {"Al": 1.81, "Th": 5.44}, "method": "Learned potentials made this structure. NEP89 quenched the two films, and PET-MAD relaxed them, and then, with every mass set to 25 u, melted the middle of the stack at 5000 K, held it at 3200 K for 4.5 ps, cooled it to 1400 K in 9 ps and then to 100 K, and relaxed it. r²SCAN at 500 eV (PAW, Γ point, dipole correction) then relaxed it for up to 12 steps, towards 0.12 eV/Å. Atoms tagged 0 stayed where the potentials put them, and those tagged 2 moved as one body. The undoped stacks' and crystalline oxides' values were calculated beforehand in the DFT code, with the same PAW files. A threshold shift is the vacuum step of a blank, which is the same stack with a layer of HfO₂, less this stack's.", "check_against_measurements": "This method missed its check: for six elements, differences between mean shifts were 0.32 V off, where 0.25 was allowed and predicting no change gives 0.44. That supports a large change's direction, and not its size. The other quantities are unchecked. Measured with Al alone, in other stacks: +40 mV for each 10¹⁴/cm² (Suarez-Segovia et al., IEEE Electron Device Letters), and +0.12 V for 0.56 nm of its oxide (Zheng et al., IEEE Transactions on Electron Devices, 2022). No measured shift was compared for Th.", "limits": "There is no silicon channel, gate metal or fixed charge, and the layer was put at the interface by hand. The potentials have no explicit long-range electrostatics. PET-MAD's energies favour large dipoles more than r²SCAN's do, so it probably exaggerates differences between layers. The slab's free faces can set its gap. The melt's height is fixed by an assumed volume for each oxide, which the added thickness mostly repeats.", "note": "This is one small glass. Its step scatters from glass to glass by 0.6 to 1.2 V, depending on the layer, so only the mean of many is a prediction. A state's shares are as the DFT code divides it among the atoms, and another division would give other shares.", "zero_of_the_shifts": "The blank only adds HfO₂ to HfO₂, which should shift nothing, yet its vacuum step lies 0.26 ± 0.05 V from that of the stack with no layer, for an unknown cause. So the zero of these shifts is unsure by about that much, and those from the blank were mostly more negative than the measured ones. This layer's mean shift is negative from the blank and positive from the stack with no layer, so the calculation doesn't show which way it moves a threshold.", "threshold_shift_of_all_cells_V": {"mean": -0.252, "standard_error": 0.064, "cells": 127, "mean_from_the_stack_with_no_layer": 0.019}, "r2SCAN": {"vacuum_step_hafnia_less_silica_eV": -1.48, "slab_gap_eV": 4.39, "highest_filled_state_shares": {"Si": 0.01, "O": 0.92, "Hf": 0.01, "Al": 0.0, "Th": 0.06}, "lowest_empty_state_shares": {"Si": 0.0, "O": 0.4, "Hf": 0.59, "Al": 0.01, "Th": 0.01}, "threshold_shift_V": -0.432, "largest_force_left_eV_per_angstrom": 0.115, "dopants": {"Al": {"effective_coordination_number": 3.93, "oxygen_bond_angstrom": 1.779, "share_of_its_oxygens_on_Si": 0.38, "share_of_its_oxygens_on_Hf": 0.5}, "Th": {"effective_coordination_number": 5.31, "oxygen_bond_angstrom": 2.321, "share_of_its_oxygens_on_Si": 0.44, "share_of_its_oxygens_on_Hf": 0.48}}, "Si_O_Si_bridges": 39, "oxygens_on_one_Si": 18, "O_O_bonds": 0}, "structure_from_the_learned_potentials": {"cell_angstrom": [10.5, 10.5, 30.0], "elements": "Si Si O O O O Si Si O Si Si Si O O Si O O O O O Si Si Si O Si Si O O Si Si O Si O O O O O Si Si O O O O O O O O O O O Si O Si O O O Si O O O Si O O O O O O O O Si Si O O O O O O O O Hf Hf O Hf Hf O O Hf O O Hf Hf O O O Hf O O O O O O O Hf O O Hf Hf Hf Hf O O Hf Hf O O O Hf Hf O O O O O O Hf O O Hf Hf O O O O Hf O O Hf O O O Hf O Hf O O Al Th O O Th O O Th Al O O O O Th Th O O O O O Th O", "tags": "01010001011101111101010101100000111011110001101110110101101000011001101012222211222222211221121212121111111222211221222111212212121221111122111111111111111111111111111", "positions_angstrom": [[0.085, 1.847, 6.566], [1.086, 8.211, 9.665], [5.733, 1.923, 9.229], [2.716, 4.634, 12.093], [9.48, 2.924, 5.935], [9.494, 8.159, 6.506], [8.336, 3.964, 6.562], [0.959, 4.356, 16.941], [6.788, 7.422, 6.276], [2.952, 3.129, 11.567], [6.931, 1.823, 10.313], [1.576, 8.589, 12.695], [6.843, 3.628, 5.987], [3.815, 7.016, 12.066], [5.159, 7.293, 11.278], [4.088, 2.258, 12.357], [9.703, 1.352, 12.2], [9.234, 9.378, 17.147], [8.656, 5.58, 6.458], [7.953, 8.437, 10.874], [0.212, 9.227, 6.857], [10.424, 2.771, 11.85], [4.4, 2.756, 8.834], [1.911, 5.549, 16.411], [8.275, 7.118, 6.938], [8.685, 7.199, 10.061], [1.654, 8.846, 11.059], [4.267, 8.167, 5.495], [3.259, 9.254, 6.245], [3.869, 7.798, 8.613], [1.657, 8.867, 6.134], [5.261, 3.991, 6.248], [5.922, 5.897, 11.157], [8.36, 5.732, 10.659], [1.949, 3.059, 16.998], [4.216, 2.88, 5.623], [2.906, 9.113, 13.537], [4.484, 1.807, 13.862], [7.202, 9.51, 11.85], [3.546, 3.285, 10.076], [1.594, 2.156, 6.017], [10.28, 0.24, 6.37], [2.362, 7.375, 9.041], [4.87, 7.985, 9.864], [0.246, 9.26, 13.242], [8.092, 7.309, 8.558], [8.322, 1.551, 9.546], [1.52, 2.419, 11.668], [6.984, 3.328, 11.023], [3.715, 9.208, 7.816], [7.212, 4.909, 11.477], [10.301, 7.305, 10.074], [5.203, 6.975, 6.174], [7.46, 4.935, 13.043], [8.313, 3.641, 8.142], [2.865, 7.762, 18.812], [10.122, 8.035, 17.012], [0.012, 2.103, 8.168], [10.037, 3.735, 13.07], [4.516, 6.73, 7.614], [3.172, 1.799, 6.294], [5.078, 5.465, 5.548], [3.427, 1.845, 7.905], [1.544, 6.955, 13.052], [9.951, 3.368, 10.387], [3.462, 0.288, 5.738], [4.916, 3.97, 7.86], [5.012, 7.955, 14.96], [6.74, 0.451, 11.218], [9.313, 2.744, 9.036], [2.859, 6.001, 12.897], [0.502, 9.185, 8.476], [2.93, 9.594, 20.718], [4.306, 4.354, 22.692], [1.83, 2.599, 24.45], [4.639, 6.104, 24.504], [9.889, 2.597, 24.505], [1.83, 6.101, 24.451], [5.558, 4.442, 18.829], [9.394, 6.047, 19.094], [3.196, 9.601, 22.977], [7.079, 9.602, 24.449], [5.784, 7.85, 24.079], [0.532, 4.346, 24.08], [4.306, 0.852, 22.693], [1.779, 7.852, 22.492], [0.532, 7.847, 24.078], [7.884, 9.693, 13.267], [3.109, 0.959, 18.907], [0.535, 0.847, 24.08], [8.447, 9.6, 22.977], [6.694, 9.374, 16.393], [3.091, 4.368, 18.982], [9.559, 0.848, 22.692], [4.301, 2.677, 19.122], [7.029, 7.847, 22.492], [2.863, 2.62, 20.828], [1.83, 9.599, 24.45], [8.186, 9.596, 20.677], [7.08, 6.102, 24.452], [8.432, 1.15, 18.924], [0.419, 9.624, 20.592], [6.847, 4.365, 20.397], [10.115, 4.017, 16.121], [8.192, 6.045, 20.832], [1.523, 7.865, 20.358], [1.579, 4.378, 20.335], [3.195, 6.103, 22.977], [5.782, 0.85, 24.08], [4.638, 9.6, 24.504], [7.077, 2.599, 24.449], [4.207, 9.591, 19.014], [9.56, 0.261, 13.804], [9.89, 6.098, 24.502], [1.779, 4.35, 22.494], [0.077, 7.89, 18.668], [8.446, 2.597, 22.978], [8.446, 6.098, 22.977], [4.636, 2.604, 24.505], [8.199, 1.543, 15.006], [5.713, 0.588, 18.638], [8.136, 2.611, 20.934], [9.556, 4.346, 22.693], [5.693, 2.53, 20.538], [3.196, 2.602, 22.977], [7.029, 0.849, 22.493], [0.347, 2.644, 20.212], [5.781, 4.351, 24.081], [1.629, 0.873, 20.322], [7.026, 4.352, 22.494], [0.483, 4.744, 18.485], [1.779, 0.852, 22.492], [9.557, 7.849, 22.69], [6.758, 7.861, 20.4], [0.385, 0.834, 15.159], [2.886, 6.13, 20.834], [6.825, 0.78, 20.358], [5.426, 7.881, 18.744], [4.308, 7.852, 22.69], [9.889, 9.598, 24.504], [9.552, 9.889, 19.062], [0.892, 8.383, 16.122], [4.239, 6.107, 19.206], [5.633, 9.592, 20.631], [4.476, 6.22, 17.092], [9.212, 2.664, 19.54], [4.315, 4.196, 15.898], [7.899, 7.465, 18.788], [5.085, 0.287, 14.085], [1.969, 0.874, 16.516], [6.633, 5.061, 15.87], [9.263, 6.676, 16.824], [6.652, 7.2, 16.657], [4.675, 9.102, 13.7], [0.361, 6.122, 20.546], [5.649, 6.141, 20.678], [3.236, 2.082, 14.847], [4.778, 2.422, 17.154], [8.45, 3.861, 14.692], [2.943, 7.569, 15.985], [3.604, 9.656, 16.987], [8.439, 4.194, 18.993], [0.59, 0.572, 18.521], [3.515, 5.684, 14.324], [5.666, 2.731, 14.528], [6.424, 0.899, 16.242], [5.747, 8.618, 12.196]]}, "structure_after_r2SCAN": {"cell_angstrom": [10.5, 10.5, 30.0], "elements": "Si Si O O O O Si Si O Si Si Si O O Si O O O O O Si Si Si O Si Si O O Si Si O Si O O O O O Si Si O O O O O O O O O O O Si O Si O O O Si O O O Si O O O O O O O O Si Si O O O O O O O O Hf Hf O Hf Hf O O Hf O O Hf Hf O O O Hf O O O O O O O Hf O O Hf Hf Hf Hf O O Hf Hf O O O Hf Hf O O O O O O Hf O O Hf Hf O O O O Hf O O Hf O O O Hf O Hf O O Al Th O O Th O O Th Al O O O O Th Th O O O O O Th O", "tags": "01010001011101111101010101100000111011110001101110110101101000011001101012222211222222211221121212121111111222211221222111212212121221111122111111111111111111111111111", "positions_angstrom": [[0.085, 1.847, 6.566], [1.082, 8.209, 9.651], [5.733, 1.923, 9.229], [2.626, 4.657, 12.055], [9.48, 2.924, 5.935], [9.494, 8.159, 6.506], [8.336, 3.964, 6.562], [0.941, 4.546, 16.831], [6.788, 7.422, 6.276], [2.894, 3.164, 11.504], [6.936, 1.818, 10.306], [1.526, 8.645, 12.648], [6.843, 3.628, 5.987], [3.787, 7.018, 11.984], [5.153, 7.283, 11.229], [4.066, 2.306, 12.254], [9.612, 1.452, 12.226], [9.232, 9.587, 17.02], [8.656, 5.58, 6.458], [7.991, 8.436, 10.87], [0.212, 9.227, 6.857], [10.403, 2.829, 11.836], [4.4, 2.756, 8.834], [1.796, 5.817, 16.328], [8.275, 7.118, 6.938], [8.7, 7.191, 10.051], [1.618, 8.907, 11.023], [4.267, 8.167, 5.495], [3.259, 9.254, 6.245], [3.869, 7.798, 8.613], [1.657, 8.867, 6.134], [5.261, 3.991, 6.248], [5.896, 5.881, 11.073], [8.358, 5.723, 10.629], [1.981, 3.283, 16.852], [4.216, 2.88, 5.623], [2.889, 9.136, 13.462], [4.478, 1.857, 13.746], [7.211, 9.501, 11.823], [3.5, 3.335, 10.023], [1.594, 2.156, 6.017], [10.28, 0.24, 6.37], [2.362, 7.375, 9.041], [4.885, 8.014, 9.836], [0.219, 9.341, 13.22], [8.092, 7.309, 8.558], [8.329, 1.548, 9.545], [1.483, 2.414, 11.644], [6.99, 3.323, 11.022], [3.715, 9.208, 7.816], [7.193, 4.92, 11.429], [10.318, 7.276, 10.054], [5.203, 6.975, 6.174], [7.409, 5.007, 12.995], [8.313, 3.641, 8.142], [2.847, 7.956, 18.672], [10.133, 8.251, 16.886], [0.012, 2.103, 8.168], [10.052, 3.855, 13.013], [4.516, 6.73, 7.614], [3.172, 1.799, 6.294], [5.078, 5.465, 5.548], [3.427, 1.845, 7.905], [1.492, 7.007, 12.971], [9.943, 3.402, 10.366], [3.462, 0.288, 5.738], [4.916, 3.97, 7.86], [5.007, 8.015, 14.851], [6.729, 0.434, 11.188], [9.313, 2.744, 9.036], [2.8, 6.042, 12.825], [0.502, 9.185, 8.476], [2.895, 9.768, 20.602], [4.25, 4.54, 22.57], [1.773, 2.785, 24.328], [4.582, 6.29, 24.382], [9.832, 2.783, 24.383], [1.774, 6.288, 24.329], [5.534, 4.625, 18.727], [9.385, 6.241, 18.979], [3.139, 9.787, 22.855], [7.022, 9.789, 24.327], [5.727, 8.036, 23.957], [0.476, 4.532, 23.958], [4.25, 1.038, 22.571], [1.722, 8.038, 22.37], [0.475, 8.034, 23.956], [7.857, 9.713, 13.254], [3.118, 1.132, 18.811], [0.478, 1.033, 23.958], [8.39, 9.786, 22.855], [6.739, 9.418, 16.258], [3.062, 4.567, 18.878], [9.502, 1.034, 22.57], [4.247, 2.895, 19.021], [6.972, 8.034, 22.37], [2.821, 2.812, 20.712], [1.773, 9.785, 24.328], [8.155, 9.778, 20.546], [7.024, 6.289, 24.33], [8.427, 1.342, 18.812], [0.382, 9.812, 20.472], [6.825, 4.554, 20.275], [10.087, 4.169, 16.055], [8.166, 6.231, 20.713], [1.503, 8.061, 20.225], [1.542, 4.575, 20.212], [3.139, 6.289, 22.855], [5.725, 1.036, 23.958], [4.581, 9.786, 24.382], [7.02, 2.785, 24.327], [4.201, 9.76, 18.898], [9.514, 0.333, 13.809], [9.833, 6.284, 24.38], [1.722, 4.536, 22.372], [0.073, 8.082, 18.537], [8.389, 2.783, 22.856], [8.39, 6.284, 22.855], [4.579, 2.79, 24.383], [8.145, 1.596, 14.991], [5.765, 0.665, 18.492], [8.107, 2.796, 20.81], [9.5, 4.532, 22.571], [5.661, 2.693, 20.398], [3.14, 2.789, 22.855], [6.972, 1.036, 22.371], [0.315, 2.827, 20.096], [5.724, 4.538, 23.959], [1.608, 1.054, 20.196], [6.97, 4.538, 22.372], [0.468, 4.915, 18.388], [1.722, 1.039, 22.37], [9.501, 8.035, 22.568], [6.734, 8.048, 20.267], [0.365, 1.044, 15.054], [2.857, 6.331, 20.71], [6.804, 0.956, 20.228], [5.407, 8.055, 18.638], [4.251, 8.038, 22.568], [9.832, 9.784, 24.382], [9.533, 10.087, 18.932], [0.925, 8.673, 16.045], [4.226, 6.298, 19.09], [5.592, 9.78, 20.54], [4.479, 6.344, 16.969], [9.186, 2.855, 19.418], [4.393, 4.314, 15.768], [7.896, 7.643, 18.669], [5.058, 0.331, 13.921], [1.957, 1.055, 16.412], [6.647, 5.123, 15.771], [9.272, 6.898, 16.667], [6.681, 7.295, 16.508], [4.663, 9.14, 13.583], [0.329, 6.327, 20.432], [5.626, 6.324, 20.564], [3.248, 2.122, 14.75], [4.777, 2.568, 17.082], [8.441, 3.895, 14.601], [2.933, 7.718, 15.909], [3.667, 9.875, 16.846], [8.415, 4.386, 18.883], [0.587, 0.762, 18.407], [3.467, 5.755, 14.256], [5.655, 2.793, 14.405], [6.315, 0.923, 16.155], [5.754, 8.601, 12.145]]}, "run_times": ["melt and quench of 2 cells with the learned potential PET-MAD, 64 runs (167 atoms): 3,600 to 5,682 s each on 4 vCPUs (AMD EPYC).", "r²SCAN relaxation, 127 runs (167 atoms): 162 to 1,112 s each on 16 vCPUs (AMD EPYC, Intel Xeon).", "HSE06 single point, 4 runs (167 atoms): 688 to 862 s each on 16 vCPUs (AMD EPYC, Intel Xeon)."]}